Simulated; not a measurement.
{"formula": "LuFeH5", "space_group": "Cmcm", "property": "relaxed structure and formation energy", "method": {"name": "r²SCAN", "program": "dft", "known_error": "On compounds other than oxides and halides in our tests, it missed measured formation enthalpies by 0.06 eV per atom and volumes by 1.6% on average. Its competing phases and elements may have used any of our builds. Put on one zero, their energies agreed within 0.13 meV per atom in nine of ten, but about one magnetic run in fifty ended in another state."}, "notes": ["A learned potential took the relaxation's first steps, and DFT finished it. No distortion of lower symmetry was looked for, except any that an order of spins or orbitals brings, so the crystal may be unstable against one.", "The hull is built from a list of measured and predicted phases of these elements, in the same method. Most of those were relaxed by a learned potential and then loosely by DFT, which in a few left the potential's cell as it was.", "In our tests the cohesive energies of 22 transition metals missed by 0.4 eV per atom on average, and a compound carries its elements' errors in proportion.", "The formation energy leaves out zero-point energy, which matters with so much hydrogen.", "A label such as H1 counts that element's sites, in the structure's order.", "Our list of phases has no other structure of this formula, so none was compared.", "The gap in r²SCAN is typically 20 to 30% too narrow, by our tests."], "structure": {"cell": {"a": 4.489, "b": 7.885, "c": 5.792}, "sites": [["Lu", "4c", 0, 0.3318, 0.25], ["Fe", "4a", 0, 0, 0], ["H", "4c", 0, 0.8986, 0.25], ["H", "16h", 0.2471, 0.3755, 0.5659]], "relaxed_in": "r²SCAN", "before_relaxation": {"source": "a guess, made by putting other elements into another crystal's structure, and relaxing or resizing it with learned potentials", "space_group": "Cmcm", "cell": {"a": 4.534, "b": 7.799, "c": 5.786}, "sites": [["Lu", "4c", 0, 0.3309, 0.25], ["Fe", "4a", 0, 0, 0], ["H", "4c", 0, 0.899, 0.25], ["H", "16h", 0.2472, 0.3741, 0.5634]]}}, "values": {"formation_energy_eV_per_atom": -0.403, "energy_above_hull_meV_per_atom": 0, "cohesive_energy_eV_per_atom": 3.36, "band_gap_eV": 1.5, "gap_is_direct": false, "least_direct_gap_eV": 1.56, "density_g_per_cm3": 7.64, "volume_Å3_per_atom": 7.32, "magnetic_order": "none", "dimensions_of_bonding": 3, "is_polar": false, "nearest_neighbours_Å": {"Fe–H": 1.55, "Lu–H": 2.17}, "neighbours": {"Lu": "14 H (10 at 2.17 to 2.31 and 4 at 2.77 Å) and 6 Fe (4 at 2.98 and 2 at 2.99 Å)", "Fe": "6 H (4 at 1.55 and 2 at 1.65 Å), 2 Fe at 2.90 Å and 6 Lu (4 at 2.98 and 2 at 2.99 Å) [FeH₆ octahedron, angles 85 to 95°]", "H1": "2 Fe at 1.65 Å (122° apart) and 2 Lu at 2.31 Å", "H2": "1 Fe at 1.55 Å and 3 Lu (1 at 2.17, 1 at 2.26 and 1 at 2.77 Å)"}, "shortest_distances_of_other_pairs_Å": {"Lu–Lu": 3.88}, "lowest_mixture_of_other_formulas": [{"formula": "LuH3", "space_group": "P-3c1", "share_of_atoms": 0.571, "formation_energy_eV_per_atom": -0.685, "structure_is_from": "the Materials Project"}, {"formula": "H2", "share_of_atoms": 0.286}, {"formula": "Fe", "share_of_atoms": 0.143}], "energy_above_that_mixture_meV_per_atom": -11}, "notes_on_the_results": {"notes": ["Through its 14 H, Lu shares faces with 2 Lu and 4 Fe, edges with 8 Lu and 2 Fe, and corners with 2 Lu. Through its 6 H, Fe shares faces with 4 Lu, edges with 2 Lu, and corners with 2 Fe (Fe–H–Fe 122°).", "The formation energy is relative to hcp Lu (ferromagnetic in r²SCAN, unlike the real metal; the moments lower that metal by about 25 meV per Lu atom), ferromagnetic bcc Fe and H₂ molecules.", "The relaxed crystal is itself among the listed phases, one built by analogy with a form of TbFeH₅.", "No moments survive from a start with parallel spins.", "The band gap is indirect, from the zone-boundary point k = (0, 1, 0) to a point near k = (0.27, 0, 0.25). The least direct gap lies at a point near k = (0, 0, 0.24). Here k is in the reciprocal axes of the conventional cell."]}, "run_times": {"relaxation_and_ground_state": ["The learned potential PET-OMat, first guess at the structure, which DFT may not use (14 atoms): 11 s on 4 vCPUs (Intel Xeon).", "r²SCAN single point, 2 runs (14 atoms): 11 s (96 k-points, spin-polarised) and 13 s (400 k-points) on 4 vCPUs (AMD EPYC).", "r²SCAN relaxation (14 atoms, 96 k-points, 7 steps): 13 s on 4 vCPUs (AMD EPYC).", "r²SCAN single point with band energies, 3 runs (14 atoms, 90 k-points): from 7 s (bands at 36 k-points) to 12 s (bands at 135 k-points) on 4 vCPUs (AMD EPYC), summing to 28 s.", "Together these used 5.1 vCPU-minutes."]}}